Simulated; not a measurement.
{"formula": "Sc4SnAsTe2", "space_group": "P2/m", "property": "orbital make-up of the electronic states", "method": {"name": "r²SCAN, with Löwdin's projections of the states", "program": "our DFT code", "known_error": "In our tests on 61 crystals, our DFT code and VASP agreed within 0.05 eV on a centre and 1 point on a share nine times in ten, but another choice of orbitals often changes a share by 10 to 60% of itself, and typically moves a centre by 0.1 eV, or by 0.3 for an early metal's d and 0.7 for a metal's p."}, "notes": ["Our DFT code projects the states on free atoms' orbitals, made orthogonal by Löwdin's method, and our own script averages over energy, so counts and shares are approximate.", "A shell's centre is the mean energy of the middle 80% of its filled states, over all its element's atoms, and its marks are the means around their 10% and 90% points. Its count includes its share of the bonds, so a formally empty shell has one too.", "Energies are from the Fermi level, and states are counted down to −17 eV. A shell may have gaps between its marks, so its centre is a mean and needn't be a level. Weight in a distant band can pull a mark far out, and the centre too.", "Densities of states are of both spins, and are converged to about 5%, except beside narrow peaks and in dips. Those at the Fermi level are averaged over about 0.1 eV, so beside a steep edge they take in its tail.", "The rest of the states lies in shells that aren't named, such as most elements' outer s, or in no orbital, as between the atoms. Most metals' empty p shells aren't projected on, so their neighbours' counts and shares take in part of that weight.", "The d shell of Sc is wide enough to take in part of the neighbours' states, so its weight in the filled states and at the Fermi level can be too high.", "These states are calculated without spin–orbit coupling, which would split Sn 5p and Te 5p."], "structure": {"cell": {"a": 7.093, "b": 4.075, "c": 7.134, "beta": 109.14}, "sites": [["Sc", "2m", 0.2681, 0, 0.7789], ["Sc", "2n", 0.2524, 0.5, 0.2296], ["Sn", "1a", 0, 0, 0], ["As", "1e", 0.5, 0.5, 0], ["Te", "1f", 0, 0.5, 0.5], ["Te", "1g", 0.5, 0, 0.5]], "relaxed_in": "r²SCAN", "starting_structure": "a calculated one from the Alexandria database"}, "values": {"filled_shells": {"Sc 3d": {"electrons_per_atom": 1.8, "centre_eV": -2.64, "lower_mark_eV": null, "upper_mark_eV": -0.5}, "Sn 5s": {"electrons_per_atom": 1.4, "centre_eV": -7.74, "lower_mark_eV": -8.2, "upper_mark_eV": -5.7}, "Sn 5p": {"electrons_per_atom": 3.4, "centre_eV": -2.07, "lower_mark_eV": -4.5, "upper_mark_eV": -1.1}, "As 4s": {"electrons_per_atom": 1.6, "centre_eV": -11.43, "lower_mark_eV": -11.6, "upper_mark_eV": -10.7}, "As 4p": {"electrons_per_atom": 4.1, "centre_eV": -3.32, "lower_mark_eV": -4.9, "upper_mark_eV": -2.3}, "Te 5s": {"electrons_per_atom": 1.7, "centre_eV": -12.42, "lower_mark_eV": -13.0, "upper_mark_eV": -11.3}, "Te 5p": {"electrons_per_atom": 4.7, "centre_eV": -4.05, "lower_mark_eV": -5.4, "upper_mark_eV": -2.5}}, "states_at_the_fermi_level_per_eV_per_atom": 0.34, "mean_states_per_eV_per_atom_in_ranges_from_the_fermi_level": {"−1.5 to 0 eV": 0.31, "−0.3 to 0 eV": 0.27, "0 to 0.3 eV": 0.48, "0 to 1.5 eV": 1.0}, "shares_at_the_fermi_level_percent": {"Sc 3d": 85, "Te 5p": 4, "Sn 5p": 4, "As 4p": 1, "the rest": 6}, "states_at_the_fermi_level_per_eV_per_atom_of_its_element": {"Sc 3d": 0.57, "Sn 5s": 0.002, "Sn 5p": 0.096, "As 4s": 0.003, "As 4p": 0.04, "Te 5s": 0.002, "Te 5p": 0.058}}, "ground_state": {"method": "r²SCAN", "program": "our DFT code", "energy_above_hull_meV_per_atom": 48, "magnetic_order": "none"}, "notes_on_the_results": {"notes": ["Part of Sc 3d lies far down, among the s bands, which pull its lower mark down to −6.8 eV, so that isn't given as a value.", "Within 1.5 eV of the Fermi level the density of states, per eV and atom and averaged over about 0.1 eV, is highest (2.49) at the upper end of that range. Within 1.5 eV of the Fermi level it is lowest (0.13) at −0.55 eV."]}, "run_times": {"this_property": ["Our DFT code, r²SCAN single point with density of states (8 atoms, 324 k-points, 1,600-point k-mesh for the density of states): 36 s on 16 vCPUs (AMD EPYC)."]}}